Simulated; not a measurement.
{"property": "binding energies and charge levels of a defect pair", "host": "zinc-blende GaAs", "formula": "GaAs", "space_group": "F-43m", "defect": "O on a site of As next to a vacancy of As", "symbol": "O_As–v_As", "method": "The defects' values and the gaps are calculated by DFT, and not measured. The main ones are the hybrid HSE06's, with r²SCAN's beside them where those were obtained. The program is the DFT code (and for some runs version 0.2.0), a plane-wave PAW code, at 420 eV, with one mean-value k-point in each supercell. In every functional the cell is held at r²SCAN's lattice, and the host's sites and the distances between them are r²SCAN's. At each charge r²SCAN relaxed many starts in the small cell (sites, bonds made or broken, spins and random moves), and the best of those in the main cell. HSE06 then relaxed the best few at the charges that might be stable, with further starts where a carrier might settle on one atom. In the main cell the lowest states' energies add r²SCAN's change from that k-point to a 2×2×2 mesh. Charged cells have Kumagai and Oba's correction (Phys. Rev. B 89, 195205), by our own code, with the static permittivity. Band edges are the perfect crystal's in the same functional, a hybrid's from a coarse mesh plus r²SCAN's change to a fine one, and they aren't shifted to the measured gap. As a check of the size, r²SCAN's lowest structures were relaxed again in the large cell. There is no spin–orbit coupling, dispersion term or vibrational energy. Each run's spin is collinear and fixed. Open shells with no net spin were tried only on dangling bonds in a covalent crystal, or where some moments had turned over by themselves. Holes on separate anions were mostly tried only with parallel spins, so their net spin is undecided.", "known_error": "Against 60 measured levels of pairs, most of them in Si and none a deep one in an oxide, this method's HSE06 missed by 0.09 eV on average and by at most 0.42, so close levels or spins may be in the wrong order, and 14 of the 60 came out metastable or at or beyond a band's edge. Against 18 measured binding energies HSE06 missed by 0.21 eV on average and by at most 0.74, nearly always binding too strongly. Other functionals' values weren't checked against measurements. Levels in wide-gap oxides and nitrides are probably less sure, since they move with the share of exact exchange. The large cell moved about 95% of r²SCAN's levels and bindings by 0.09 eV or less, though it tends to move a layered host's further. Searching 61 defects again, with three times the random moves, found a lower state in HSE06 for 5 of them, by 0.2 to 0.5 eV, and at 7 of 183 stable charges.", "definitions": "The two parts are nearest neighbours of their kinds of site, and an interstitial lies beside its partner or on an atom beside it. A binding energy is the separate parts' energy less the pair's, so it's positive where they attract. At a fixed charge the parts share it in the cheapest way that their counted states allow, which may leave a hole (h⁺) or an electron (e⁻) to the crystal. At a given Fermi level each has its own stable charge, and electrons come and go at that level. A neutral defect is the lowest of its neutral state and its charged ones with their carriers given to the crystal, at the band's edge or self-trapped. Each charge has the lowest sites, shape and spin that were found for it, so a level may join states on unlike sites. Levels are thermodynamic. Stable charges, structures and unlabelled values are HSE06's. A level at or just beyond an edge is of a localised state, and may lie inside the real gap, above all where HSE06's is too narrow. Another functional's values are for the same charges, from its own valence band, and may lie outside its own gap. They're left out where no such state was obtained in it, or its lowest isn't counted. A state isn't counted if a carrier has over 30% of its weight spread on the far half of the atoms, so shallow, hydrogen-like levels are missing, and such a donor or acceptor shows as charged across the gap. Nor is one in which the host breaks down at an extreme charge, by joining its anions with more holes than the parts bring or by further atoms leaving their sites, though most that have a milder charge's shape do count, as do most pairs with v_O at +2. Such states weren't searched in full. A state's energy is its cell's less the perfect cell's, with its electrons exchanged at the valence band's top and no reservoir for its atoms. Its nearest atoms are in Å from its middle. An atom's moment is the spin in its share of the cell, which can be a neighbour's dangling bond's. A small v is a vacancy.", "notes_with_values_in_HSE06_unless_they_name_another_method": ["Some of these results are doubtful; see the notes after them."], "band_gap_eV": {"HSE06": 1.35, "r2SCAN": 0.96}, "binding_energies": {"at_fixed_charge": [{"reaction": "O_As(+1) + v_As(+1) → O_As–v_As(+2)", "binding_eV": {"HSE06": 0.4, "r2SCAN": 0.38, "r2SCAN_in_the_large_cell": 0.37}}, {"reaction": "O_As(+1) + v_As(-1) → O_As–v_As(0)", "binding_eV": {"HSE06": 1.12, "r2SCAN": 1.13, "r2SCAN_in_the_large_cell": 1.13}}, {"reaction": "O_As(-1) + v_As(-1) → O_As–v_As(-2)", "binding_eV": {"HSE06": 0.7, "r2SCAN": 0.72, "r2SCAN_in_the_large_cell": 0.73}}], "by_fermi_level_in_HSE06": [{"fermi_level": "the valence band's top", "reaction": "O_As(+1) + v_As(+3) + 2 e⁻ → O_As–v_As(+2)", "binding_eV": {"HSE06": 0.26}}, {"fermi_level": "mid-gap", "reaction": "O_As(+1) + v_As(+1) + 2 e⁻ → O_As–v_As(0)", "binding_eV": {"HSE06": 0.92}}, {"fermi_level": "the conduction band's bottom", "reaction": "O_As(-1) + v_As(-1) → O_As–v_As(-2)", "binding_eV": {"HSE06": 0.7}}], "between_neutral_defects_in_HSE06": {"binding_eV": {"HSE06": 1.56}, "with_their_carriers_in_the_crystal": []}}, "stable_charges_in_HSE06": [2, 0, -2], "charge_transition_levels": [{"transition": "(+2/0)", "above_valence_band_eV": {"HSE06": 0.41, "r2SCAN": 0.18, "r2SCAN_in_the_large_cell": 0.17}, "below_conduction_band_in_HSE06_eV": 0.93}, {"transition": "(0/-2)", "above_valence_band_eV": {"HSE06": 1.18, "r2SCAN": 0.93, "r2SCAN_in_the_large_cell": 0.93}, "below_conduction_band_in_HSE06_eV": 0.17}], "levels_of_metastable_charges_between": [{"transition": "(+2/+1)", "above_valence_band_eV": {"HSE06": 0.48, "r2SCAN": 0.21}, "below_conduction_band_in_HSE06_eV": 0.87}, {"transition": "(+1/0)", "above_valence_band_eV": {"HSE06": 0.35, "r2SCAN": 0.15}, "below_conduction_band_in_HSE06_eV": 1.0}, {"transition": "(0/-1)", "above_valence_band_eV": {"HSE06": 1.25, "r2SCAN": 1.0}, "below_conduction_band_in_HSE06_eV": 0.1}, {"transition": "(-1/-2)", "above_valence_band_eV": {"HSE06": 1.12, "r2SCAN": 0.86}, "below_conduction_band_in_HSE06_eV": 0.23}], "parts_alone": {"O_As": {"stable_charges_in_HSE06": [1, -1], "charge_transition_levels": [{"transition": "(+1/-1)", "above_valence_band_eV": {"HSE06": 0.97, "r2SCAN": 0.73, "r2SCAN_in_the_large_cell": 0.72}, "below_conduction_band_in_HSE06_eV": 0.38}], "levels_of_metastable_charges_between": [{"transition": "(+1/0)", "above_valence_band_eV": {"HSE06": 1.04, "r2SCAN": 0.76, "r2SCAN_in_the_large_cell": 0.76}, "below_conduction_band_in_HSE06_eV": 0.31}, {"transition": "(0/-1)", "above_valence_band_eV": {"HSE06": 0.9, "r2SCAN": 0.7, "r2SCAN_in_the_large_cell": 0.69}, "below_conduction_band_in_HSE06_eV": 0.44}]}, "v_As": {"stable_charges_in_HSE06": [3, 1, -1], "charge_transition_levels": [{"transition": "(+3/+1)", "above_valence_band_eV": {"HSE06": 0.07, "r2SCAN": -0.16, "r2SCAN_in_the_large_cell": -0.15}, "below_conduction_band_in_HSE06_eV": 1.28}, {"transition": "(+1/-1)", "above_valence_band_eV": {"HSE06": 0.78, "r2SCAN": 0.56, "r2SCAN_in_the_large_cell": 0.55}, "below_conduction_band_in_HSE06_eV": 0.57}], "levels_of_metastable_charges_between": [{"transition": "(+3/+2)", "above_valence_band_eV": {"HSE06": 0.24, "r2SCAN": -0.03, "r2SCAN_in_the_large_cell": -0.03}, "below_conduction_band_in_HSE06_eV": 1.11}, {"transition": "(+1/0)", "above_valence_band_eV": {"HSE06": 0.95, "r2SCAN": 0.68, "r2SCAN_in_the_large_cell": 0.68}, "below_conduction_band_in_HSE06_eV": 0.4}, {"transition": "(0/-1)", "above_valence_band_eV": {"HSE06": 0.61, "r2SCAN": 0.43, "r2SCAN_in_the_large_cell": 0.41}, "below_conduction_band_in_HSE06_eV": 0.74}]}}, "states": [{"method": "HSE06, with r²SCAN's change to the finer mesh in its energy", "charge": 4, "stable_for_fermi_levels_eV": null, "net_spin_μB": 0, "structure": "One O lies 0.57 Å from a 4-fold site of As, with 3 Ga at 1.89 to 2.05 Å. A 4-fold site of As is empty, 4.20 Å from the O.", "energy_eV": {"HSE06": 9152.096}, "of_which_Kumagai_Oba_correction_eV": 0.9}, {"method": "HSE06, with r²SCAN's change to the finer mesh in its energy", "charge": 3, "stable_for_fermi_levels_eV": null, "net_spin_μB": 1, "structure": "One O lies 0.58 Å from a 4-fold site of As, with 3 Ga at 1.96 to 1.99 Å. One Ga lies between the sites, with 1 O at 1.96 Å, 2 As at 2.55 Å and 1 Ga at 2.90 Å. A 4-fold site of Ga is empty, 2.51 Å from the O and 1.20 Å from the Ga. A 4-fold site of As is empty, 3.70 Å from the O and 3.51 Å from the Ga. The two empty sites are 2.45 Å apart. Those two atoms are 1.96 Å apart. Its largest moments, in μB, are 0.24 on Ga and 0.17 on Ga.", "energy_eV": {"HSE06": 9152.104}, "of_which_Kumagai_Oba_correction_eV": 0.405}, {"method": "HSE06, with r²SCAN's change to the finer mesh in its energy", "charge": 2, "stable_for_fermi_levels_eV": [0.0, 0.41], "net_spin_μB": 0, "structure": "One O lies 0.56 Å from a 4-fold site of As, with 3 Ga at 1.98 to 2.00 Å. One Ga lies between the sites, with 2 As at 2.50 Å and 1 Ga at 2.68 Å. A 4-fold site of As is empty, 4.49 Å from the O and 1.82 Å from the Ga. A 4-fold site of Ga is empty, 3.01 Å from the O and 1.19 Å from the Ga. The two empty sites are 2.45 Å apart. Those two atoms are 4.13 Å apart.", "energy_eV": {"HSE06": 9151.412}, "of_which_Kumagai_Oba_correction_eV": 0.112, "nearest_atoms": ["O 1.88 0.99 1.87", "Ga -0.71 -0.94 -0.71", "Ga 2.87 1.94 0.45", "Ga 0.45 1.94 2.88", "Ga 2.86 -0.45 2.86", "As -1.31 -2.09 1.43", "As 1.43 -2.09 -1.31", "Ga -2.60 -0.83 -2.60", "Ga 0.38 2.33 -2.93", "Ga -2.93 2.33 0.38"], "next_state_found": {"method": "HSE06", "higher_by_eV": {"HSE06": 0.31}, "net_spin_μB": 0, "structure": "One Ga lies between the sites, with 1 O at 1.99 Å, 1 Ga at 2.52 Å and 2 As at 2.62 Å. One O lies 0.79 Å from a 4-fold site of As, with 3 Ga at 1.94 to 1.99 Å. A 4-fold site of Ga is empty, 1.41 Å from the Ga and 2.57 Å from the O. A 4-fold site of As is empty, 3.66 Å from the Ga and 3.60 Å from the O. The two empty sites are 2.45 Å apart. Those two atoms are 1.99 Å apart."}}, {"method": "HSE06, with r²SCAN's change to the finer mesh in its energy", "charge": 1, "stable_for_fermi_levels_eV": null, "net_spin_μB": 1, "structure": "One Ga lies between the sites, with 2 As at 2.56 to 2.68 Å and 2 Ga at 2.69 to 3.04 Å. One O lies 0.59 Å from a 4-fold site of As, with 3 Ga at 1.98 to 1.99 Å. A 4-fold site of As is empty, 1.44 Å from the Ga and 4.51 Å from the O. A 4-fold site of Ga is empty, 1.28 Å from the Ga and 3.04 Å from the O. The two empty sites are 2.45 Å apart. Those two atoms are 4.05 Å apart. Its largest moments, in μB, are 0.24 on Ga, 0.17 on Ga and 0.17 on Ga.", "energy_eV": {"HSE06": 9151.89}, "of_which_Kumagai_Oba_correction_eV": -0.03}, {"method": "HSE06, with r²SCAN's change to the finer mesh in its energy", "charge": 0, "stable_for_fermi_levels_eV": [0.41, 1.18], "net_spin_μB": 0, "structure": "One Ga lies between the sites, with 2 As at 2.51 Å and 1 Ga at 2.57 Å. One O lies 0.59 Å from a 4-fold site of As, with 3 Ga at 1.99 Å. A 4-fold site of Ga is empty, 1.33 Å from the Ga and 3.04 Å from the O. A 4-fold site of As is empty, 1.84 Å from the Ga and 4.50 Å from the O. The two empty sites are 2.45 Å apart. Those two atoms are 4.30 Å apart. Of the host's other atoms, these have drawn together: Ga–Ga from 4.01 to 2.90 Å.", "energy_eV": {"HSE06": 9152.241}, "of_which_Kumagai_Oba_correction_eV": 0, "nearest_atoms": ["Ga 1.00 0.77 -0.77", "O -1.03 -1.90 1.90", "Ga 0.41 -2.87 2.87", "Ga -2.00 -2.86 0.46", "Ga -2.00 -0.46 2.86", "Ga -2.08 2.26 -0.22", "Ga -2.09 0.21 -2.27", "As 2.08 -1.43 -1.29", "As 2.08 1.30 1.43", "Ga 0.95 2.59 -2.59", "Ga 3.61 2.74 0.16", "Ga 3.61 -0.16 -2.75"], "next_state_found": {"method": "HSE06, with r²SCAN's change to the finer mesh in its energy", "higher_by_eV": {"HSE06": 0.13}, "net_spin_μB": 0, "structure": "One Ga lies between the sites, with 1 O at 1.98 Å, 1 Ga at 2.51 Å and 2 As at 2.62 Å. One O lies 0.78 Å from a 4-fold site of As, with 3 Ga at 1.94 to 1.98 Å. A 4-fold site of As is empty, 3.66 Å from the Ga and 3.61 Å from the O. A 4-fold site of Ga is empty, 1.41 Å from the Ga and 2.57 Å from the O. The two empty sites are 2.45 Å apart. Those two atoms are 1.98 Å apart. Of the host's other atoms, these have drawn together: Ga–Ga from 4.01 to 2.91 Å."}}, {"method": "HSE06, with r²SCAN's change to the finer mesh in its energy", "charge": -1, "stable_for_fermi_levels_eV": null, "net_spin_μB": 1, "structure": "One Ga lies between the sites, with 2 As at 2.57 to 2.59 Å and 3 Ga at 2.62 to 3.23 Å. One O lies 0.60 Å from a 4-fold site of As, with 3 Ga at 1.98 to 1.99 Å. A 4-fold site of Ga is empty, 1.10 Å from the Ga and 3.05 Å from the O. A 4-fold site of As is empty, 1.60 Å from the Ga and 4.51 Å from the O. The two empty sites are 2.45 Å apart. Those two atoms are 3.95 Å apart. Of the host's other atoms, these have drawn together: Ga–Ga from 4.01 to 2.76 Å. Its largest moments, in μB, are 0.33 on Ga and 0.12 on Ga.", "energy_eV": {"HSE06": 9153.489}, "of_which_Kumagai_Oba_correction_eV": 0.191}, {"method": "HSE06, with r²SCAN's change to the finer mesh in its energy", "charge": -2, "stable_for_fermi_levels_eV": [1.18, 1.35], "net_spin_μB": 0, "structure": "One Ga lies between the sites, with 3 As at 2.57 to 2.92 Å and 2 Ga at 2.61 to 2.62 Å. One Ga lies between the sites, with 1 O at 1.97 Å, 1 Ga at 2.51 Å and 2 As at 2.61 to 2.63 Å. One O lies 0.77 Å from a 4-fold site of As, with 3 Ga at 1.94 to 1.97 Å. A 4-fold site of As is empty, 1.38 Å from the Ga, 3.64 Å from the Ga and 3.61 Å from the O. A 4-fold site of Ga is empty, 1.23 Å from the Ga, 4.81 Å from the Ga and 4.18 Å from the O. A 4-fold site of Ga is empty, 3.48 Å from the Ga, 1.39 Å from the Ga and 2.57 Å from the O.", "energy_eV": {"HSE06": 9154.604}, "of_which_Kumagai_Oba_correction_eV": 0.545, "nearest_atoms": ["Ga -0.88 -1.62 0.96", "Ga 1.37 1.74 -1.04", "O -0.60 1.88 -1.14", "Ga -1.43 3.32 -0.16", "Ga -1.46 0.81 -2.55", "As -2.66 -0.78 -1.19", "Ga -1.46 0.47 2.43", "As -0.02 -3.29 -1.27", "Ga 1.19 -2.18 2.45", "As 2.70 -0.49 -1.47", "As 2.71 2.17 1.16", "As -2.68 -3.39 1.44", "Ga 1.71 3.48 -2.81", "As -2.91 2.15 1.37"], "next_state_found": {"method": "HSE06, with r²SCAN's change to the finer mesh in its energy", "higher_by_eV": {"HSE06": 0.06}, "net_spin_μB": 0, "structure": "One Ga lies between the sites, with 2 As at 2.54 to 2.66 Å and 2 Ga at 2.57 to 2.64 Å. One O lies 0.61 Å from a 4-fold site of As, with 3 Ga at 1.98 to 2.00 Å. A 4-fold site of Ga is empty, 1.06 Å from the Ga and 3.06 Å from the O. A 4-fold site of As is empty, 1.61 Å from the Ga and 4.52 Å from the O. The two empty sites are 2.45 Å apart. Those two atoms are 3.85 Å apart. Of the host's other atoms, these have drawn together: Ga–Ga from 4.01 to 2.71 Å."}}, {"method": "HSE06, with r²SCAN's change to the finer mesh in its energy", "charge": -3, "stable_for_fermi_levels_eV": null, "net_spin_μB": 1, "structure": "One O lies 0.60 Å from a 4-fold site of As, with 3 Ga at 1.97 to 2.00 Å. A 4-fold site of As is empty, 4.52 Å from the O. Of the host's other atoms, these have drawn together: Ga–Ga from 4.01 to 2.75 Å, Ga–Ga from 4.01 to 2.82 Å, Ga–Ga from 4.01 to 2.84 Å and Ga–Ga from 4.01 to 2.76 Å. Its largest moments, in μB, are 0.17 on Ga and 0.16 on Ga.", "energy_eV": {"HSE06": 9156.388}, "of_which_Kumagai_Oba_correction_eV": 1.052}], "search": {"charges_tried": [-4, -3, -2, -1, 0, 1, 2, 3, 4, 5, 6], "r2SCAN_relaxations_in_the_small_cell": 595, "r2SCAN_relaxations_in_the_main_cell": 122, "HSE06_relaxations": 38}, "host_crystal": {"lattice": "relaxed in r²SCAN", "primitive_cell_Å": ["2.8335 -2.8335 0.0000", "-2.8335 0.0000 -2.8333", "2.8335 2.8335 0.0000"], "atoms_Å": ["Ga 0.0000 0.0000 0.0000", "As 1.4167 -1.4167 -1.4167"], "static_permittivity_in_r2SCAN_xx_yy_zz": [13.6, 13.6, 13.6], "supercells": {"small": {"atoms": 64, "nearest_image_Å": 11.3}, "main": {"atoms": 216, "nearest_image_Å": 17.0, "matrix": [[3, 6, 3], [3, 0, 3], [3, 0, -3]], "k_point": [0.23, -0.23, -0.25]}, "large": {"atoms": 440, "nearest_image_Å": 23.7}}}, "notes_on_the_results": {"notes_with_values_in_HSE06_unless_they_name_another_method": ["O_As–v_As(+2) has more of the host's atoms off their sites than at +4, so its further carriers may be held by the rearranged host as much as by the defect.", "O_As–v_As(0) has more of the host's atoms off their sites than at +4, so its further carriers may be held by the rearranged host as much as by the defect.", "O_As–v_As(-2) is metastable: in r²SCAN the same atoms are 0.85 eV lower as another defect, which isn't counted and wasn't itself searched. There: One Ga lies on a 4-fold site of As, with 3 Ga at 2.38 to 2.39 Å. One O lies 0.60 Å from a 4-fold site of As, with 3 Ga at 1.99 to 2.00 Å. A 4-fold site of Ga is empty, 2.57 Å from the Ga and 3.05 Å from the O. Those two atoms are 4.64 Å apart.", "O_As–v_As(-2) has more of the host's atoms off their sites than at +4, so its further carriers may be held by the rearranged host as much as by the defect.", "In HSE06, for Fermi levels from 0.81 to 1.35 eV, the atoms of O_As–v_As are lowest at the charge -1, by up to 0.37 eV, with an atom on or near another's site. That is taken as another defect and isn't counted, so the charges that are given as stable there are only metastable. There: One Ga lies 0.63 Å from a 4-fold site of As, with 3 Ga at 2.45 to 2.62 Å and 2 As at 3.10 to 3.11 Å. One O lies 0.61 Å from a 4-fold site of As, with 3 Ga at 1.99 Å. A 4-fold site of Ga is empty, 1.91 Å from the Ga and 3.07 Å from the O. Those two atoms are 4.29 Å apart. Its largest moments, in μB, are 0.15 on Ga, 0.15 on Ga and 0.15 on Ga.", "In r²SCAN, at some Fermi levels, the atoms of O_As–v_As are lower as another defect of charge -2, which isn't counted. There: One Ga lies on a 4-fold site of As, with 3 Ga at 2.38 to 2.39 Å. One O lies 0.60 Å from a 4-fold site of As, with 3 Ga at 1.99 to 2.00 Å. A 4-fold site of Ga is empty, 2.57 Å from the Ga and 3.05 Å from the O. Those two atoms are 4.64 Å apart.", "O_As(-1) has more of the host's atoms off their sites than at +1, so its further carriers may be held by the rearranged host as much as by the defect.", "In r²SCAN, at some Fermi levels, the atoms of v_As are lower as another defect of charge -3, which isn't counted. There: One Ga lies on a 4-fold site of As, with 3 Ga at 2.39 to 2.40 Å. A 4-fold site of Ga is empty, 2.54 Å from the Ga."]}, "run_times": ["search of many r²SCAN relaxations, four at a time, in the small cell, 16 runs (63 to 64 atoms): 1,237 to 2,949 s each on 16 vCPUs (AMD EPYC).", "r²SCAN relaxation, in the main cell: 72 s on 32 vCPUs (AMD EPYC).", "r²SCAN relaxation, in the main cell, 123 runs: 6 to 27 s each on one H100.", "HSE06 band edges, in the primitive cell (2 atoms): 15 s on 32 vCPUs (AMD EPYC).", "r²SCAN band edges, in the primitive cell, 2 runs (2 atoms): 6 to 25 s each on 32 vCPUs (AMD EPYC).", "HSE06 relaxation, in the main cell, 38 runs: 16 to 68 s each on one H100.", "r²SCAN single point, in the main cell on 2×2×2 k-points: 273 s on 32 vCPUs (AMD EPYC).", "r²SCAN single point, in the main cell on 2×2×2 k-points, 42 runs: 10 to 20 s each on one H100.", "HSE06 relaxation, in the main cell, which ended unfinished: 655 s on 16 vCPUs (AMD EPYC).", "HSE06 run in the DFT code that was repeated with more memory: 1,650 s on 60 vCPUs (Intel Xeon).", "r²SCAN single point, in the main cell, 18 runs: 5 to 7 s each on one H100.", "r²SCAN relaxation, in the large cell, 5 runs: 14 to 20 s each on one H100."]}